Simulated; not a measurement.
{"step": "Hf(CH3O)(MeCp)2(NH2)* + H* → Hf(MeCp)2(NH2)* + CH3OH*", "abbreviations": {"MeCp": "methylcyclopentadienyl, C6H7"}, "face": "HfN(100)", "about": "Part of a network of reactions for the thermal atomic layer deposition of HfN on itself. The slab was cut from the crystal at rev-vdW-DF2's lattice (a = 4.529 Å), and is 6.9 Å thick, with its lowest 50% of atoms held and Hf and N outermost. In rev-vdW-DF2 it had the lowest surface energy of 6 endings with the film's own formula, of 6 low-index faces that aren't polar, each in its smallest cell. In rev-vdW-DF2's tests of this slab with Cl, CO and an adatom, a finer k-mesh than the energies' moved an energy of adsorption by up to 0.02 eV (1.1%), a wider cell (where the site was the same) by 0.01 eV (0.6%), and more held layers by 0.07 eV (3.0%), where the percentages are of those energies' mean size. Its low work function can bring the program's warning of density in the vacuum, but 7.5 Å more vacuum moved the energies of NH₃, NH₂ and Br by at most 0.001 eV (0.1% of their binding). Vibrations are taken on a rigid slab, so by the reduced mass the stretch of a bond to one of its N, other than H's, can be a quarter or more too low.", "method": "Plane-wave PAW DFT in our DFT code. rev-vdW-DF2 made the structures and vibrations, from starts that learned potentials proposed, and r²SCAN+rVV10, optB88-vdW and RPBE are single points on those structures. optB88-vdW is close kin to rev-vdW-DF2, so their agreement shows little, and RPBE has no dispersion, so it binds large fragments too weakly. A star marks what is adsorbed. Each fragment is alone in its cell on a clean face, where a film that grows is crowded and rough. Energies are electronic, with no zero-point energy unless they say so. The slab is Hf60N60, with its lowest 60 atoms held, in a cell of 1.54 nm² by 27.5 Å, with a dipole correction. Its k-mesh is 2×2 shifted for structures and 3×3 shifted for energies, which are extrapolated from a Gaussian smearing of 0.2 eV. Each energy had a search for lower electronic states. rev-vdW-DF2's also tested for a magnet, and the other methods have spin only where it found one. Wavenumbers are with the slab held still, so by the reduced mass the stretch of a bond to one of its atoms is too low, by up to about half where that atom is much the lighter. Reactants and products are each at their lowest found, and apart, from runs that aren't among those timed here. Atoms count as bonded within 1.22 times the sum of their covalent radii plus 0.1 Å, and hollows of different stacking aren't told apart.", "search": "The learned potential PET-MAD began 18 scans and 40 guesses with the bonds half made, and refined the lowest, which it also tried at 24 other places. Another learned potential climbed from 32 copies of the lowest tops. A second search began from a low pose of Hf(CH3O)(MeCp)2(NH2)* that DFT had relaxed. DFT tried 4 of the lowest paths, and a lower one may exist. Moves between sites and conformers are taken to be faster than the step. One calculator jumped between all these structures, which is the likely cause of any warning on its trajectory's energy.", "known_errors": ["Against 15 barriers of small molecules on Ru, Rh, Ir and NiAl, derived from measurements (three are those of functionals that match molecular beams, one of them RPBE), the mean absolute error was 0.41 eV (46% of the mean size) in rev-vdW-DF2, 0.50 (55%) in r²SCAN+rVV10, 0.35 (39%) in optB88-vdW and 0.16 (18%) in RPBE. On average rev-vdW-DF2 put the 7 from the gas 0.56 eV (77%) too low, the 5 splittings on the surface 0.29 eV (31%) too low and the 3 recombinations 0.28 eV (22%) too high. In rev-vdW-DF2, 29 differences between them of over 0.2 eV (0.87 on average) were 58% off, and 86% had the right sign. So rev-vdW-DF2 missed our pass mark (0.2 eV and 25%, with differences under 50% off and 85% right in sign). RPBE met it. Trends between faces are barely tested. No measured case had a halogen, a precursor or a large ligand, or was on Mo or a silicide.", "In all 26 whole reactions that were checked against tabulated enthalpies (of metal halides, carbonyls and RuO₄), all four methods put the way from the gaseous precursor to the film too far uphill, by a mean 1.6 to 1.9 eV a molecule (47% to 57% of the mean size). Their spread doesn't show this error, and how it's shared among the steps is unknown.", "A random 162 steps were searched again on PET-MAD alone, about three times as hard and from another seed. In rev-vdW-DF2 its top was over 0.1 eV lower (about 14% of a typical barrier) in 24, and that much higher in 11. Only 10 of the lower ones were converged saddles that lead to the products, and those were at most 0.5 eV lower.", "As a test of the program alone, VASP made r²SCAN+rVV10 single points on the same structures for 1099 steps of smaller fragments without spin. Its barriers differed from our DFT code's by a mean 0.004 eV (0.6% of their mean size), and by at most 0.03."], "outcome": "The top is a saddle that was converged on DFT's forces, with a negative curvature along its mode. DFT relaxations from its two sides gave the structures before and after it. Those could stop at 0.05 eV/Å, so either may be a shelf and no true minimum.", "top_above_the_reactants_eV": {"rev-vdW-DF2": 3.12, "r²SCAN+rVV10": 3.51, "optB88-vdW": 3.35, "RPBE": 3.02, "range": "0.49 eV, 15% of their mean size (0.39 eV without RPBE)"}, "reaction_energy_eV": {"rev-vdW-DF2": 1.77, "r²SCAN+rVV10": 2.05, "optB88-vdW": 1.99, "RPBE": 1.69, "range": "0.36 eV, 19% of their mean size (0.28 eV without RPBE)", "signs": "agree"}, "rates": {"about": "By transition-state theory, at kT/h over the highest in free energy of the top and the two sides, with no tunnelling, diffusion or count of equivalent paths. Where two fragments meet, a constant is per site, and is to be multiplied by both coverages. The adsorbate's atoms vibrate harmonically on a rigid slab, with imaginary modes and those under 50 cm⁻¹ raised to that, which understates the entropy of what is loosely bound.", "°C": [200, 300, 400], "forward": {"rev-vdW-DF2_zero_point_change_to_the_top_eV": 0.03, "rev-vdW-DF2_prefactor_over_the_top_at_300_°C_per_s": "2.9e+13", "log10_rate_constant_per_s": {"rev-vdW-DF2": [-20.1, -14.2, -10.1], "r²SCAN+rVV10": [-24.2, -17.6, -13.0], "optB88-vdW": [-22.5, -16.2, -11.8], "RPBE": [-19.0, -13.3, -9.3], "range": [5.2, 4.3, 3.7], "range_without_RPBE": [4.1, 3.4, 2.9]}}, "backward": {"rev-vdW-DF2_zero_point_change_to_the_top_eV": -0.16, "rev-vdW-DF2_prefactor_over_the_top_at_300_°C_per_s": "6.0e+12", "log10_rate_constant_per_s": {"rev-vdW-DF2": [0.1, 2.3, 3.9], "r²SCAN+rVV10": [-1.1, 1.4, 3.1], "optB88-vdW": [0.0, 2.3, 3.8], "RPBE": [0.3, 2.5, 4.0], "range": [1.4, 1.1, 0.9], "range_without_RPBE": [1.2, 0.9, 0.8]}}}, "in_rev-vdW-DF2": {"apart": {"Hf(CH3O)(MeCp)2(NH2)*": "Hf to 4 Hf and 1 N; C to 1 Hf (×2); O to 1 Hf; N to 1 Hf", "H*": "H to 1 Hf", "Hf(MeCp)2(NH2)*": "Hf to 4 Hf and 1 N; C to 1 Hf (×2); H to 1 Hf (×2); N to 1 Hf", "CH3OH*": "O to 1 Hf"}, "along_the_path": {"before": {"eV_against_the_top_on_the_structures_mesh": -0.79, "parting_Hf1–O32_Å": 2.24, "forming_O32–H36_Å": 2.27, "bonded": "Hf to 4 Hf and 1 N; C to 1 Hf (×2); H to 1 Hf (×2); O to 1 Hf; N to 1 Hf; H to 1 N"}, "top": {"eV_against_the_top_on_the_structures_mesh": 0.0, "parting_Hf1–O32_Å": 2.65, "forming_O32–H36_Å": 1.13, "bonded": "Hf to 4 Hf and 1 N; C to 1 Hf (×2); H to 1 Hf (×3); O to 1 Hf; N to 1 Hf"}, "after": {"eV_against_the_top_on_the_structures_mesh": -0.03, "parting_Hf1–O32_Å": 3.21, "forming_O32–H36_Å": 1.0, "bonded": "Hf to 4 Hf and 1 N; C to 1 Hf (×2); H to 1 Hf (×2); O to 1 Hf; N to 1 Hf"}}, "at_the_top": {"bonds_to_the_slab_Å": {"Hf1–N(s)": [2.31], "Hf1–Hf(s)": [3.09, 3.29, 3.33, 3.61], "C11–Hf(s)": [2.54], "H12–Hf(s)": [2.2], "C24–Hf(s)": [2.64], "H25–Hf(s)": [2.27], "O32–Hf(s)": [2.33], "N33–Hf(s)": [2.26], "H36–Hf(s)": [2.25]}, "own_bonds_Å": {"C2–C6": 1.5, "C6–C7": 1.41, "C7–C9": 1.4, "Hf1–C11": 2.71, "C9–C11": 1.45, "Hf1–C13": 2.54, "C6–C13": 1.42, "C11–C13": 1.47, "Hf1–C19": 2.65, "C15–C19": 1.5, "Hf1–C20": 2.6, "C19–C20": 1.42, "Hf1–C22": 2.46, "C20–C22": 1.42, "Hf1–C24": 2.4, "C22–C24": 1.43, "Hf1–C26": 2.53, "C19–C26": 1.42, "C24–C26": 1.43, "Hf1–O32": 2.65, "C28–O32": 1.44, "Hf1–N33": 2.24}, "bader_charge_e": -0.47, "bader_charges_e": {"Hf1": 1.81, "C2": 0.03, "C6": -0.02, "C7": -0.06, "C9": -0.07, "C11": -0.39, "C13": -0.25, "C15": 0.04, "C19": -0.1, "C20": -0.12, "C22": -0.17, "C24": -0.34, "C26": -0.15, "C28": 0.46, "O32": -1.19, "N33": -1.28}, "work_function_eV": {"clean": 2.87, "with_it": 2.67}, "d_band_centre_of_the_bonded_atoms_when_clean_eV": 1.44, "largest_move_of_a_slab_atom_Å": 0.15, "wavenumbers_cm-1": "378i 44 56 64 68 78 85 88 95 105 109 116 122 132 147 158 173 173 207 227 253 265 280 285 319 333 338 348 404 427 519 584 589 591 597 601 625 626 646 687 703 713 770 795 820 830 845 853 878 903 907 948 958 961 983 986 994 1007 1011 1020 1033 1045 1047 1114 1132 1170 1199 1207 1231 1256 1274 1335 1345 1353 1358 1368 1383 1399 1415 1420 1428 1432 1436 1447 1452 1469 1484 1508 1626 2791 2871 2887 2914 2929 2949 2954 2973 2997 3006 3008 3073 3088 3098 3135 3155 3175 3356 3445", "structure_Å": "Hf1 0.00 0.00 2.36; C2 -2.30 -0.72 6.10; H3 -1.55 0.08 6.25; H4 -3.28 -0.24 6.18; H5 -2.21 -1.43 6.93; C6 -2.13 -1.40 4.78; C7 -1.97 -2.79 4.56; H8 -1.89 -3.53 5.35; C9 -1.96 -3.04 3.19; H10 -1.90 -4.03 2.72; C11 -2.04 -1.79 2.48; H12 -2.84 -1.70 1.71; C13 -2.13 -0.76 3.52; H14 -2.65 0.19 3.35; C15 1.83 1.24 5.36; H16 0.98 1.29 6.05; H17 2.75 1.12 5.96; H18 1.91 2.21 4.84; C19 1.68 0.09 4.40; C20 0.86 -1.04 4.58; H21 0.22 -1.22 5.44; C22 1.03 -1.92 3.49; H23 0.54 -2.88 3.35; C24 1.98 -1.33 2.59; H25 2.60 -1.91 1.88; C26 2.39 -0.10 3.19; H27 3.11 0.59 2.75; C28 -2.67 2.56 3.03; H29 -2.16 2.61 4.00; H30 -2.89 3.59 2.68; H31 -3.62 2.02 3.12; O32 -1.82 1.90 2.07; N33 0.83 2.08 2.23; H34 1.76 2.22 2.64; H35 0.26 2.83 2.62; H36 -1.38 2.67 1.36; Hf(s) 0.93 2.08 -0.02; Hf(s) 1.66 -1.08 -0.02; Hf(s) -2.33 1.25 -0.10; Hf(s) -1.45 -1.85 0.01; N(s) -0.32 0.17 0.08"}}, "notes": ["Whatever has over nine atoms other than H is in a wider cell than the rest. Each energy is taken against its own cell's clean slab."], "run_times": ["a search for a fragment's poses with the learned potential PET-MAD (155 atoms): 2,022 s on 16 vCPUs (AMD EPYC).", "a search for a step's saddles with the learned potential PET-MAD, 2 runs (156 atoms): 3,968 to 4,703 s each on 16 vCPUs (AMD EPYC, Intel Xeon).", "rev-vdW-DF2 search for a saddle and its ends in our DFT code, with the learned potential PET-MAD choosing the steps, 4 runs (156 atoms): 1,960 to 24,251 s each on 16 vCPUs (AMD EPYC).", "rev-vdW-DF2 relaxation of a slab in our DFT code (120 atoms): 125 s on 16 vCPUs (AMD EPYC).", "a run of our DFT code that needed more memory, 2 runs (120 to 156 atoms): 345 to 675 s each on 16 vCPUs (AMD EPYC, Intel Xeon).", "rev-vdW-DF2 single point on a slab in our DFT code, with a search for lower electronic states, 2 runs (120 to 156 atoms): 652 to 1,102 s each on 32 vCPUs (AMD EPYC, Intel Xeon).", "r²SCAN+rVV10 single point on a slab in our DFT code, with a search for lower electronic states, 2 runs (120 to 156 atoms): 780 to 994 s each on 16 vCPUs (Intel Xeon).", "optB88-vdW single point on a slab in our DFT code, with a search for lower electronic states, 2 runs (120 to 156 atoms): 264 to 323 s each on 16 vCPUs (Intel Xeon).", "RPBE single point on a slab in our DFT code, with a search for lower electronic states, 2 runs (120 to 156 atoms): 190 to 226 s each on 16 vCPUs (AMD EPYC, Intel Xeon).", "rev-vdW-DF2 single point on a slab in our DFT code, with a search for lower electronic states (120 atoms): 122 s on 16 vCPUs (AMD EPYC).", "searches for saddles and their ends with a learned potential, and not DFT (156 atoms): 44 s on one shared H100.", "rev-vdW-DF2 relaxation of a held top in our DFT code, with the learned potential PET-MAD choosing the steps, 2 runs (156 atoms): 614 to 1,096 s each on 16 vCPUs (Intel Xeon).", "rev-vdW-DF2 force constants of an adsorbate by finite differences in our DFT code, 6 runs (156 atoms): 1,532 to 3,310 s each on 16 vCPUs (AMD EPYC, Intel Xeon)."]}